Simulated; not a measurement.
{"film": "amorphous In–Ga–Zn oxide (In:Ga:Zn = 3:2:1)", "defect": "one H in an oxygen vacancy", "method": "Plane-wave PAW DFT in VASP 6.6.1, with the potentials In_d, Ga_d_GW, Zn, O and H, at 450 eV, in a periodic amorphous cell of about 72 metal atoms, made self-consistent at the one k-point (¼, ¼, ¼). Each run begins with a rough one in PBEsol, which in a charged cell gives a BRMIX warning, as it starts from neutral atoms. Every run is a single point at a structure that r²SCAN relaxed in our DFT code, in a cell that a learned potential had quenched. A defect's structure is a minimum from a search about one site. It needn't be the lowest there, nor its charge the stable one. The cell has one defect for about 100 O, and a uniform background cancels any charge. Its O are matched to the perfect film's by the least movement, which also names any vacant site, and a distance from the defect is from the nearest of that site and its H. r²SCAN and LAK are meta-GGAs, and HSE06 is a screened hybrid. A quadrupole coupling, as NMR sees it, is C_Q = eQV_zz/h, where V_zz is the largest principal value in size of the electric field gradient at the nucleus, with the atoms at rest and no spin. η is that tensor's asymmetry, from 0 to 1, and near 1 the sign of C_Q means little. Q is 2.85783 for ²H, −25.58 for ¹⁷O, 772 for ¹¹⁵In, 107 for ⁷¹Ga and 122 for ⁶⁷Zn, in mb (Pyykkö, Mol. Phys. 116, 1328, 2018), the last good to 8%. The cores are frozen, so their polarisation is left out. The atoms described are any H, any hydroxyl's O, the nearest metal to any H on metal and, where electrons are trapped, the nearby metal or pair of metals whose spheres gain most s electrons in r²SCAN. Beside an H, those must also match the metals that hold the electrons in our DFT code. If that leaves no O or no metal, the most changed one is added, which is that within 4 Å whose 1s level the defect moves most, up or down. In, Ga and Zn count as bonded to O within 2.65, 2.35 and 2.5 Å, and to H within 2.45, 2.2 and 2.25, and H to O within 1.3.", "film's_making": "The film is modelled by 8 cubic, periodic and stoichiometric cells of 174 atoms, with no surface and no hydrogen of their own. A learned potential cooled each from a melt, at 10 K/ps from 1,900 to 700 K, at no pressure. r²SCAN relaxed the cells to zero pressure, though a cube keeps a shear stress of about 1 GPa, and aged them: it put a vacancy (neutral, and +2) or a proton at each O, or a hydride beside each metal atom, relaxed, undid that and relaxed again, and kept any form that was over 0.04 eV lower with no O–O or metal–metal bond. A wider search can still find lower ones. A sputtered or ALD film isn't made so, and its structure may differ.", "known_errors": "Against PySCF's r²SCAN with all electrons in 11 small molecules, the gradients at In, Ga and Zn were on average 10 to 12% too small with the usual potentials, and 2 to 4% with semicore ones, which free the next s and p shells. With either they were about 4% too small at O, and 3% too large at H. In four cells of amorphous InGaZnO₄, semicore potentials raised In's by 10%, Ga's by 9% and Zn's by 4%. No value here is corrected for that. In five defects' cells with the usual potentials, a cutoff of 600 eV or four k-points moved an element's in r²SCAN by under 1% on average. No larger cell was tried, and no second code has repeated a film.", "lab_check": "Against seven measured couplings of Zn, Ga and O in crystalline oxides and hydroxides, r²SCAN's median miss was 20%, which misses our bar of 15%, LAK's 20% and HSE06's 18%. r²SCAN's were 20 to 26% too small at three Ga, 43% at the one Zn, and up to 17% too large at three O. With semicore potentials, which we tried afterwards, its median miss was 18%. We found none at In or H, or in a film.", "series": "Quadrupole couplings: single H atoms in oxygen vacancies in amorphous In–Ga–Zn oxide (In:Ga:Zn = 3:2:1)", "cell": {"name": "cell 1, site 159", "atoms_with_no_defect": "In36 Ga24 Zn12 O102", "side_Å": 13.07, "film's_density_g/cm³": 6.15}, "charge": "−1", "hydrogen_is": "H on metal", "metals_about_the_vacant_site_in_the_perfect_film": "In2Ga2", "atoms_within_4_Å_of_the_defect_or_described_below,_by_their_numbers_in_this_cell,_xyz_in_Å": "the vacant site: -1.06 0.51 -0.01; H 173: 0.00 0.00 0.00; Ga 41: -0.15 -1.11 1.24; Ga 45: 0.64 1.48 0.52; In 33: -2.42 2.05 -0.41; In 15: -1.66 -0.08 -2.06; O 92: 1.32 1.24 -1.31; O 143: 0.56 0.50 2.26; O 93: -0.81 -2.30 -0.10; O 86: -0.55 2.88 0.54; O 91: -1.82 -1.09 2.03; O 89: 1.46 -1.99 1.68; Ga 37: 2.77 0.05 -1.17; O 138: 2.16 -1.68 -1.37; O 111: 2.25 2.28 0.97; O 74: -3.89 -1.22 -0.56; In 29: -2.77 -2.42 0.65; Zn 69: 2.58 -0.30 2.38; O 152: -0.16 -0.78 -3.44; O 81: 3.51 -0.34 0.55; O 116: -3.24 3.28 1.17; O 88: -2.38 1.54 -3.36; Zn 62: -2.71 -0.13 3.39; O 114: -4.57 1.88 -0.97; O 99: -2.27 3.92 -1.42; In 13: -4.93 0.29 0.38; Ga 42: 1.45 2.59 -2.58", "about_this_form": ["Its H is bonded as at charge +1, and metals nearby trap the two further electrons. Except in Ga-rich films with no In, such forms nearly always lie over their site's form at +1 in HSE06, even with the Fermi level at the conduction edge."], "nuclei": [{"nucleus": "²H of atom 173", "is": "an H on metal", "neighbours_(and_how_many_O_each_metal_has)": "Ga at 1.67 Å (4 O), Ga at 1.70 Å (4 O); nearest O at 2.23 and 2.38 Å", "C_Q_MHz": {"r²SCAN": 0.06, "LAK": 0.062, "HSE06": 0.062}, "η": {"r²SCAN": 0.74, "LAK": 0.74, "HSE06": 0.73}}, {"nucleus": "¹⁷O of atom 93", "is": "the most changed O within 4 Å", "neighbours_(and_how_many_O_each_metal_has)": "Ga at 1.91 Å (4 O), In at 2.10 Å (6 O), In at 2.11 Å (5 O)", "from_the_defect_Å": 2.44, "in_the_perfect_film": "Ga at 1.92 Å (5 O), In at 2.17 Å (6 O), In at 2.20 Å (5 O), In at 2.32 Å (5 O)", "moved_from_there_Å": 0.25, "in_the_perfect_film_in_r²SCAN": {"C_Q_MHz": -1.73, "η": 0.81}, "C_Q_MHz": {"r²SCAN": 2.6, "LAK": 2.32, "HSE06": 2.84}, "η": {"r²SCAN": 0.87, "LAK": 0.88, "HSE06": 0.84}}, {"nucleus": "⁷¹Ga of atom 41", "is": "the nearest metal to an H on metal", "neighbours": "O at 1.85, 1.89, 1.91 and 2.03 Å; H at 1.67 Å; nearest metal Ga at 2.79 Å", "from_the_defect_Å": 1.67, "in_the_perfect_film": "O at 1.84, 1.92, 1.92, 1.94 and 2.11 Å; nearest metal Ga at 2.84 Å", "moved_from_there_Å": 0.16, "in_the_perfect_film_in_r²SCAN": {"C_Q_MHz": 20.4, "η": 0.4}, "C_Q_MHz": {"r²SCAN": 10.3, "LAK": 10.1, "HSE06": 11.0}, "η": {"r²SCAN": 0.68, "LAK": 0.71, "HSE06": 0.69}}, {"nucleus": "¹¹⁵In of atom 33", "is": "a metal with a share of the trapped electrons", "neighbours": "O at 2.13, 2.16, 2.22 and 2.26 Å; nearest metal In at 2.80 Å", "from_the_defect_Å": 2.09, "in_the_perfect_film": "O at 2.13, 2.16, 2.17, 2.19, 2.24 and 2.25 Å; nearest metal Ga at 3.09 Å", "moved_from_there_Å": 0.17, "s_electrons_gained_in_r²SCAN": 0.14, "in_the_perfect_film_in_r²SCAN": {"C_Q_MHz": 90, "η": 0.4}, "C_Q_MHz": {"r²SCAN": -291, "LAK": -307, "HSE06": -311}, "η": {"r²SCAN": 0.6, "LAK": 0.55, "HSE06": 0.6}}, {"nucleus": "¹¹⁵In of atom 15", "is": "a metal with a share of the trapped electrons", "neighbours": "O at 2.11, 2.15 and 2.20 Å; nearest metal In at 2.80 Å", "from_the_defect_Å": 2.22, "in_the_perfect_film": "O at 2.08, 2.12, 2.12, 2.23 and 2.32 Å; nearest metal Ga at 3.01 Å", "moved_from_there_Å": 0.54, "s_electrons_gained_in_r²SCAN": 0.14, "in_the_perfect_film_in_r²SCAN": {"C_Q_MHz": -291, "η": 0.27}, "C_Q_MHz": {"r²SCAN": -378, "LAK": -387, "HSE06": -401}, "η": {"r²SCAN": 0.07, "LAK": 0.07, "HSE06": 0.07}}], "other_atoms_within_4_Å": {"columns": "the atom (and its neighbours), its distance from the defect in Å, C_Q in MHz in the perfect film in r²SCAN, the same here in r²SCAN, LAK and HSE06, and η here in r²SCAN", "rows": ["Ga 45 (4 O and 1 H, was 5 O) 1.70 -10.4 -9.9 -10.0 -9.9 0.60", "O 92 (Ga3) 2.23 5.40 5.45 5.17 5.61 0.49", "O 143 (InGa2Zn) 2.38 2.88 -2.31 -2.18 -2.42 0.94", "O 86 (In3Ga) 2.49 -2.69 -3.51 -3.32 -3.66 0.41", "O 91 (InGaZn) 2.70 4.28 4.04 3.70 4.27 0.78", "O 89 (InGaZn2) 2.99 3.50 -3.61 -3.47 -3.78 0.88", "Ga 37 (4 O) 3.00 -14.2 -14.6 -14.5 -15.1 0.73", "O 138 (In2Ga) 3.06 5.26 5.56 5.12 5.84 0.19", "O 111 (InGa2) 3.34 3.39 3.33 3.10 3.50 0.34", "O 74 (In2Zn) 3.36 3.18 4.79 4.48 5.07 0.44", "In 29 (5 O) 3.45 106 -92 -91 -96 0.75", "Zn 69 (5 O) 3.52 -12.2 -12.7 -13.0 -12.9 0.74", "O 152 (In2GaZn) 3.53 1.84 2.26 2.14 -2.42 0.97", "O 81 (InGa2Zn) 3.57 4.55 4.62 4.43 4.70 0.38", "O 116 (In4) 3.71 3.07 3.41 3.26 3.54 0.36", "O 88 (In3, was In4) 3.74 -1.82 4.59 4.27 4.85 0.31", "Zn 62 (4 O) 3.84 19.3 22.7 23.1 23.3 0.70", "O 114 (In3Zn) 3.88 3.65 3.82 3.56 3.98 0.72", "O 99 (In4) 3.88 -2.10 1.65 1.56 1.70 0.58", "In 13 (5 O) 3.89 285 292 288 307 0.13", "Ga 42 (4 O) 3.93 -11.6 10.9 10.8 11.3 0.60"]}, "run_times": ["r²SCAN ground state, with core levels and field gradients, in VASP, 2 runs (174 atoms): 727 to 734 s each on 16 vCPUs (AMD EPYC).", "LAK ground state, with core levels and field gradients, in VASP (174 atoms): 743 s on 16 vCPUs (Intel Xeon).", "HSE06 ground state, with core levels and field gradients, in VASP (174 atoms): 2,548 s on 16 vCPUs (Intel Xeon)."]}